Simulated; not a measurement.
{"formula": "C7H3FIN", "space_group": "P-1", "property": "orbital make-up of the electronic states", "method": {"name": "r²SCAN+rVV10, with Löwdin's projections of the states", "program": "our DFT code", "known_error": "In our tests on 61 crystals, our DFT code and VASP agreed within 0.05 eV on a centre and 1 point on a share nine times in ten, but another choice of orbitals often changes a share by 10 to 60% of itself, and typically moves a centre by 0.1 eV, or by 0.3 for an early metal's d and 0.7 for a metal's p."}, "notes": ["Our DFT code projects the states on free atoms' orbitals, made orthogonal by Löwdin's method, and our own script averages over energy, so counts and shares are approximate.", "A shell's centre is the mean energy of the middle 80% of its filled states, over all its element's atoms, and its marks are the means around their 10% and 90% points. Its count includes its share of the bonds, so a formally empty shell has one too.", "What a shell has below the lowest energy that is counted, as in the 2s bands of N, O and F, is left out, so its count can be short.", "Energies are from the valence-band top, and states are counted down to −12 eV. A shell may have gaps between its marks, so its centre is a mean and needn't be a level. Weight in a distant band can pull a mark far out, and the centre too.", "The shares of the highest filled and the lowest empty state are means over any states that are degenerate with them. Those within 0.3 eV can differ, since a flatter band nearby can outweigh that state.", "The rest of the states lies in shells that aren't named, such as most elements' outer s, or in no orbital, as between the atoms.", "These states are calculated without spin–orbit coupling, which would split I 5p.", "The remaining notes are on the crystal's structure and ground state.", "In a crystal of molecules, the gap in r²SCAN+rVV10 was typically 35 to 45% narrower than by G₀W₀ in our tests."], "structure": {"cell": {"a": 7.885, "b": 7.758, "c": 13.569, "alpha": 83.22, "beta": 82.58, "gamma": 63.15}, "sites": [["C", "2i", 0.031, 0.2684, 0.4681], ["C", "2i", 0.0497, 0.3605, 0.3747], ["C", "2i", 0.1098, 0.1702, 0.9411], ["C", "2i", 0.1298, 0.7635, 0.4969], ["C", "2i", 0.1228, 0.1225, 0.0429], ["C", "2i", 0.1795, 0.206, 0.53], ["C", "2i", 0.2109, 0.3891, 0.3463], ["C", "2i", 0.2412, 0.0487, 0.8714], ["C", "2i", 0.27, 0.951, 0.0762], ["C", "2i", 0.3407, 0.2328, 0.5031], ["C", "2i", 0.3549, 0.3251, 0.4104], ["C", "2i", 0.3868, 0.8791, 0.906], ["C", "2i", 0.4068, 0.826, 0.0077], ["C", "2i", 0.4382, 0.3498, 0.9633], ["H", "2i", -0.0059, 0.3053, 0.9165], ["H", "2i", 0.0164, 0.2189, 0.0951], ["H", "2i", 0.2247, 0.4606, 0.2744], ["H", "2i", 0.2324, 0.0833, 0.7921], ["H", "2i", 0.452, 0.1838, 0.5532], ["H", "2i", 0.4805, 0.3485, 0.3881], ["N", "2i", 0.2581, 0.7924, 0.464], ["N", "2i", 0.3101, 0.4944, 0.9419], ["I", "2i", 0.1616, 0.5494, 0.7238], ["I", "2i", 0.2833, 0.8755, 0.2293], ["F", "2i", 0.161, 0.1178, 0.6188], ["F", "2i", 0.4841, 0.2411, 0.1589]], "relaxed_in": "r²SCAN+rVV10", "starting_structure": "a measured one from the Crystallography Open Database"}, "values": {"filled_shells": {"C 2p": {"electrons_per_atom": 2.6, "centre_eV": -4.88, "lower_mark_eV": -9.6, "upper_mark_eV": -1.1}, "H 1s": {"electrons_per_atom": 0.7, "centre_eV": -5.66, "lower_mark_eV": -9.7, "upper_mark_eV": -3.2}, "N 2p": {"electrons_per_atom": 3.5, "centre_eV": -3.32, "lower_mark_eV": -4.5, "upper_mark_eV": -1.7}, "I 5p": {"electrons_per_atom": 4.9, "centre_eV": -1.37, "lower_mark_eV": -4.3, "upper_mark_eV": -0.2}, "F 2p": {"electrons_per_atom": 5.2, "centre_eV": -6.04, "lower_mark_eV": -9.3, "upper_mark_eV": -3.3}}, "shares_within_0.3_eV_of_the_valence_band_top_percent": {"I 5p": 61, "C 2p": 36, "N 2p": 1, "F 2p": 1, "the rest": 1}, "shares_within_0.3_eV_of_the_conduction_band_bottom_percent": {"C 2p": 77, "N 2p": 16, "I 5p": 2, "F 2p": 1, "the rest": 5}, "shares_of_the_highest_filled_state_percent": {"I 5p": 68, "C 2p": 29, "F 2p": 1, "N 2p": 1, "the rest": 1}, "shares_of_the_lowest_empty_state_percent": {"C 2p": 79, "N 2p": 14, "I 5p": 1, "F 2p": 1, "the rest": 5}}, "ground_state": {"method": "r²SCAN+rVV10", "program": "our DFT code", "energy_above_hull_meV_per_atom": 396, "magnetic_order": "none"}, "notes_on_the_results": {"notes": ["The remaining notes are on the crystal's structure and ground state.", "Its volume ends 6% smaller than in the measured structure from which it began. The calculation leaves out thermal and zero-point expansion."]}, "run_times": {"this_property": ["Our DFT code, r²SCAN+rVV10 single point with density of states (52 atoms, 48 k-points, 320-point k-mesh for the density of states): 5.7 min on 16 vCPUs (Intel Xeon)."]}}